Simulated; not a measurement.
{"formula": "NaCuF4", "space_group": "Cmc2_1", "property": "magnetic ground state among collinear orders", "method": {"name": "r²SCAN", "program": "dft", "known_error": "On insulators without a U in our tests, it told rightly whether a magnet has a net moment or is an antiferromagnet in 124 of 135, missed measured ordered moments by 0.4 μB on average, and gave an order to 9 of 22 that really have none. Its competing phases and elements may have used any of our builds. Put on one zero, their energies agreed within 0.13 meV per atom in nine of ten, but about one magnetic run in fifty ended in another state."}, "notes": ["The moments are spins alone, and a site's is that within a sphere whose radius is about 0.4 of its atom's shortest bond.", "A label such as F2 counts that element's sites, in the structure's order."], "caution": "Some of these results are doubtful; see the notes after them.", "structure": {"cell": {"a": 3.764, "b": 14.806, "c": 5.297}, "sites": [["Na", "4a", 0, 0.1823, 0], ["Cu", "4a", 0, 0.413, 0.0413], ["F", "4a", 0, 0.0875, 0.5501], ["F", "4a", 0, 0.3099, 0.2411], ["F", "4a", 0, 0.3414, 0.7569], ["F", "4a", 0, 0.4791, 0.351]], "relaxed_in": "r²SCAN", "starting_structure": "a calculated one from the Alexandria database"}, "values": {"magnetic_order": "antiferromagnetic", "kind_of_order_is_decided_in_this_method": true, "net_moment_μB_per_formula_unit": 0.0, "site_moments_μB": {"Cu": [1.12, -1.12], "F2": [0.15, -0.15], "F3": [0.16, -0.16]}, "list_of_orders": [{"order": "the ground state's order (spins opposed in all of the Cu–Cu pairs at 3.67 Å, all at 3.78 Å and half at 5.79 Å)", "energy_meV_per_magnetic_atom": -192}, {"order": "spins opposed in half of the Cu–Cu pairs at 3.67 Å, all at 3.78 Å and half at 5.79 Å", "energy_meV_per_magnetic_atom": -171}, {"order": "spins opposed in none of the Cu–Cu pairs at 3.67 Å, all at 3.78 Å and half at 5.79 Å", "energy_meV_per_magnetic_atom": -148}, {"order": "spins opposed in all of the Cu–Cu pairs at 3.67 Å, none at 3.78 Å and none at 5.79 Å", "energy_meV_per_magnetic_atom": -50}, {"order": "parallel spins", "energy_meV_per_magnetic_atom": 0}]}, "ground_state": {"method": "r²SCAN", "program": "dft", "energy_above_hull_meV_per_atom": 0}, "notes_on_the_results": {"notes": ["By their coarse meshes of k-points, the list's energies can be several meV off.", "Spins are opposed in all of the Cu–Cu pairs at 3.70 Å and in all at 3.76 Å. The spins form alternating (112) layers, 2.1 Å apart. The pairs that F bridges at over 140° are Cu–F–Cu at 3.70 Å (153°) and 3.76 Å (177°), all opposed.", "This is the lowest state found from nine collinear starts. The list's distances and energies, per Cu, are from rougher runs with fewer k-points, on the structure relaxed from parallel spins. With the two compared states relaxed and with the full k-points, this state lies 230 meV per Cu below parallel spins. The list leaves out further states, from −49 up.", "Without a U, the gap in r²SCAN of a compound with moments on an open d shell can be several times too narrow."]}}